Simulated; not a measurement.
{"formula": "Na3AlF6", "space_group": "P2_1/c", "property": "the electronic and static permittivities, Born charges and optical vibrations at Γ", "method": {"name": "a repeat of the dielectric response, starting from the crystal as relaxed in r²SCAN", "program": "VASP 6.6.1", "run_in": "r²SCAN", "the_first_calculation_was_run_in": "r²SCAN", "as_run": ["VASP calculated the response to a field from finite fields, and the vibrations at Γ from displacements in r²SCAN, for the crystal as our DFT code relaxed it."], "by_quantity": ["birefringence: r²SCAN, of the electrons alone, at long wavelengths; in size", "refractive index: r²SCAN, of the electrons alone, at long wavelengths"], "the_first_calculation_in_general": "Perturbation theory gives the electronic permittivity and, except in most magnets, the Born charges. Where it can't take the ground state's functional, another stands in. Harmonic vibrations give the ions' part. Against measurements, r²SCAN's electronic permittivity was typically 5% off (HSE06's 2%), at worst 31% high or 66% low, and the top frequency 3%. Across 120 crystals, r²SCAN's static permittivity was typically 4% off below 20, and 21% above. Our DFT code gives the electrons' response and force constants. A repeat uses VASP. Our own scripts take slopes where runs give only forces or Berry phases, impose symmetry and sum rules, find the modes, and apply Gonze and Lee's formulas.", "caveats": ["VASP's response to a field is on a fixed k-mesh, and unlike our DFT code's has no test of its own error."]}, "notes": ["VASP calculated the response to a field from finite fields, and the vibrations at Γ from displacements in r²SCAN, for the crystal as our DFT code relaxed it.", "VASP's response to a field is on a fixed k-mesh, and unlike our DFT code's has no test of its own error. We set its finite fields up to 2.5 times as strong as those from which VASP warns of tunnelling."], "structure": {"cell": {"a": 5.354, "b": 5.585, "c": 9.361, "beta": 124.57}, "sites": [["Na", "2a", 0, 0, 0], ["Na", "4e", 0.2289, 0.0582, 0.7467], ["Al", "2d", 0.5, 0, 0.5], ["F", "4e", 0.1767, 0.1749, 0.4512], ["F", "4e", 0.2687, 0.7307, 0.4333], ["F", "4e", 0.3897, 0.0478, 0.2799]], "relaxed_in": "r²SCAN", "starting_structure": "a measured one from the Crystallography Open Database"}, "values": {"electronic_permittivity": 1.83, "static_permittivity": 6.1, "refractive_index": 1.354, "birefringence": 0.002, "lowest_optical_vibration_at_Γ_in_cm⁻¹": 88, "highest_vibration_at_Γ_without_the_longitudinal_shift_in_cm⁻¹": 630, "highest_vibration_at_Γ_with_the_longitudinal_shift_in_cm⁻¹": 688}, "notes_on_the_results": {"notes": ["Electronic permittivity ε∞, with the ions held: 1.83 along b, and from 1.83 to 1.84 in the plane of a and c, with a mean of 1.83. Well below the gap and above the vibrations, the mean gives a refractive index of 1.354, and the birefringence is 0.002.", "Born charges in e, as means over directions: Na1 +1.05, Na2 +1.06, Al +2.70, F1 −0.98 (principal values −1.23, −0.86 and −0.84), F2 −0.98 (principal values −1.26, −0.86 and −0.83), F3 −0.98 (principal values −1.24, −0.87 and −0.82).", "Static permittivity, with the ions free and the cell held: 5.04 along b, and from 5.07 to 8.23 in the plane of a and c, with a mean of 6.11. Of the 4.28 that the ions add to the mean, 1.13 comes from the vibration at 92 cm⁻¹ (kinetic energy 64% F, 24% Na and 12% Al), 0.53 from that at 179 cm⁻¹ (51% F and 47% Na) and 0.40 from that at 159 cm⁻¹ (70% Na and 24% F). The polar vibrations' mean frequency, weighted by what each adds and taken over inverse squares, is 144 cm⁻¹.", "Optical vibrations at Γ, without the longitudinal shift, run from 88 to 630 cm⁻¹, and number 57. The lowest one's kinetic energy is 68% F and 32% Na, and the highest one's 64% Al and 36% F. With the field that a long polar wave brings, the highest frequency in any direction is 688 cm⁻¹."]}, "run_times": {"this_calculation": ["VASP, r²SCAN finite-field permittivity and Born charges with their ground state (20 atoms, 48 k-points): 40 min on 16 vCPUs (AMD EPYC).", "VASP, r²SCAN forces in one displaced cell for Γ phonons, 36 runs (20 atoms, 36 k-points): 82 s to 4.4 min each on 16 vCPUs, summing to 80 min.", "Together these used 32 vCPU-hours."]}}